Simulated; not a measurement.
{"material": "amorphous SiO₂/largely crystalline HfO₂ with an oxide layer of 75% Tc and 25% Zr", "family": "dipole layers between amorphous silica and largely crystalline hafnia", "design": {"dopant": "Tc", "codopant": "Zr", "share": 25}, "added_cations_1e14_per_cm2": {"Tc": 5.44, "Zr": 1.81}, "method": "Learned potentials made this structure. NEP89 quenched the two films, and PET-MAD relaxed them, and then, with every mass set to 25 u, melted the middle of the stack at 5000 K, held it at 3200 K for 4.5 ps, cooled it to 1400 K in 9 ps and then to 100 K, and relaxed it. r²SCAN at 500 eV (PAW, Γ point, dipole correction) then relaxed it for up to 12 steps, towards 0.12 eV/Å. Atoms tagged 0 stayed where the potentials put them, and those tagged 2 moved as one body. The undoped stacks' and crystalline oxides' values were calculated beforehand in the DFT code, with the same PAW files. A threshold shift is the vacuum step of a blank, which is the same stack with a layer of HfO₂, less this stack's. In trials with Tc alone, no chain of bonds joined the silica to the hafnia in 8 of 11 cells. The shift of such a cell is that of two separate faces with the oxide between them, and not of a bonded gate stack.", "check_against_measurements": "This method missed its check: for six elements, differences between mean shifts were 0.32 V off, where 0.25 was allowed and predicting no change gives 0.44. That supports a large change's direction, and not its size. The other quantities are unchecked. No measured shift was compared for Tc. No measured shift was compared for Zr.", "limits": "There is no silicon channel, gate metal or fixed charge, and the layer was put at the interface by hand. The potentials have no explicit long-range electrostatics. PET-MAD's energies favour large dipoles more than r²SCAN's do, so it probably exaggerates differences between layers. The slab's free faces can set its gap. The melt's height is fixed by an assumed volume for each oxide, which the added thickness mostly repeats.", "note": "This is one small glass. Its step scatters from glass to glass by 0.6 to 1.2 V, depending on the layer, so only the mean of many is a prediction. A state's shares are as the DFT code divides it among the atoms, and another division would give other shares.", "zero_of_the_shifts": "The blank only adds HfO₂ to HfO₂, which should shift nothing, yet its vacuum step lies 0.26 ± 0.05 V from that of the stack with no layer, for an unknown cause. So the zero of these shifts is unsure by about that much, and those from the blank were mostly more negative than the measured ones. This layer's mean shift is negative from the blank and positive from the stack with no layer, so the calculation doesn't show which way it moves a threshold.", "r2SCAN": {"vacuum_step_hafnia_less_silica_eV": -0.884, "slab_gap_eV": 0.976, "highest_filled_state_shares": {"O": 0.95, "Si": 0.0, "Hf": 0.05, "Zr": 0.0, "Tc": 0.0}, "lowest_empty_state_shares": {"O": 0.44, "Si": 0.0, "Hf": 0.02, "Zr": 0.02, "Tc": 0.52}, "threshold_shift_V": -0.756, "largest_force_left_eV_per_angstrom": 1.773, "dopants": {"Tc": {"effective_coordination_number": 3.95, "oxygen_bond_angstrom": 1.716, "share_of_its_oxygens_on_Si": 0.08, "share_of_its_oxygens_on_Hf": 0.24}, "Zr": {"effective_coordination_number": 4.65, "oxygen_bond_angstrom": 2.058, "share_of_its_oxygens_on_Si": 0.2, "share_of_its_oxygens_on_Hf": 0.3}}, "Si_O_Si_bridges": 46, "oxygens_on_one_Si": 4, "O_O_bonds": 0}, "HSE06_on_that_structure": {"vacuum_step_hafnia_less_silica_eV": -0.925, "slab_gap_eV": 1.916}, "structure_from_the_learned_potentials": {"cell_angstrom": [10.5, 10.5, 31.0], "elements": "O O Si O Si O Si O O O O Si O Si O O Si O O O O O O Si O O O O Si O O O Si Si Si O O Si O O Si O Si O O Si Si O O Si O Si Si O Si Si O O O O O O O O O O O Si O O Si Si O O Hf Hf O O O Hf Hf O O O O Hf Hf O Hf O Hf Hf O O O O O O O Hf Hf O O O O O O O O O Hf Hf O O O Hf Hf O O Hf O Hf O O O O Hf O Hf Hf O Hf Hf O O O O O Hf O Hf O O O Zr O O O O Tc O Tc O Tc O O O Tc O O O O O O O O O Zr O O Tc O O O O O Tc", "tags": "000011001110110101010000001100001000010110110011101011110100011001001010111221221112122122212111212211112111122112121222212221112221122212121221111111111111111111111111111111111", "positions_angstrom": [[2.664, 7.051, 7.217], [5.564, 3.476, 7.689], [6.219, 0.589, 6.719], [2.446, 10.055, 8.629], [4.01, 4.828, 12.377], [4.81, 1.383, 12.046], [6.163, 3.412, 6.188], [1.375, 8.033, 5.184], [6.703, 10.485, 10.142], [6.666, 6.53, 9.792], [0.113, 7.986, 11.696], [8.824, 4.387, 7.006], [4.574, 6.146, 11.662], [5.312, 2.667, 11.235], [7.292, 1.156, 7.831], [0.561, 5.45, 10.882], [5.41, 6.345, 5.695], [4.13, 7.248, 9.471], [6.736, 7.254, 5.385], [0.051, 9.805, 9.84], [0.376, 8.959, 7.436], [8.032, 5.595, 7.686], [9.531, 3.603, 8.246], [0.558, 3.048, 8.268], [3.46, 4.846, 8.267], [6.916, 9.828, 5.984], [5.298, 3.826, 12.397], [6.638, 2.512, 10.296], [0.179, 8.973, 5.838], [4.008, 6.889, 5.001], [3.392, 2.081, 8.289], [5.607, 4.732, 5.371], [1.178, 3.974, 11.091], [7.649, 8.38, 6.176], [3.836, 6.4, 8.144], [9.908, 4.815, 5.866], [5.872, 1.86, 5.722], [9.947, 9.426, 11.305], [5.21, 6.528, 7.293], [1.337, 7.62, 9.468], [9.598, 1.746, 11.691], [7.77, 8.082, 7.786], [5.32, 7.068, 10.558], [9.281, 6.884, 9.634], [9.162, 8.438, 5.538], [3.307, 0.58, 7.666], [7.916, 6.791, 8.767], [10.247, 0.31, 12.137], [0.125, 2.987, 11.856], [0.934, 4.253, 5.76], [2.584, 4.206, 11.854], [4.21, 3.451, 8.552], [7.404, 1.3, 9.517], [6.602, 10.183, 12.965], [1.126, 9.119, 8.834], [6.838, 9.578, 11.494], [0.987, 2.714, 5.138], [4.36, 3.404, 10.146], [1.383, 4.032, 7.289], [1.86, 5.415, 5.127], [4.829, 0.07, 7.415], [1.286, 3.164, 9.689], [8.905, 1.535, 10.222], [2.594, 0.757, 6.211], [7.766, 3.491, 6.207], [8.54, 2.069, 12.963], [0.278, 0.039, 5.331], [2.464, 6.873, 5.597], [5.736, 8.411, 11.314], [0.528, 1.597, 7.52], [0.201, 6.946, 10.426], [1.073, 1.298, 5.99], [3.655, 5.138, 13.953], [2.901, 3.98, 16.608], [8.605, 5.189, 21.828], [2.438, 8.686, 25.579], [0.968, 8.689, 24.185], [1.489, 0.446, 15.982], [8.939, 8.697, 23.978], [2.44, 1.684, 25.578], [8.666, 8.732, 21.868], [7.51, 10.386, 22.132], [2.309, 10.457, 22.142], [1.293, 10.437, 25.999], [1.4, 8.293, 15.305], [2.439, 5.182, 25.576], [10.356, 3.435, 24.463], [2.056, 5.12, 20.347], [7.693, 5.188, 25.563], [3.737, 6.935, 25.949], [5.102, 6.937, 24.473], [3.442, 1.71, 21.866], [3.736, 10.435, 25.954], [7.543, 3.435, 22.028], [1.727, 8.698, 20.4], [10.034, 5.162, 20.448], [8.939, 1.687, 23.981], [7.01, 6.297, 15.951], [0.971, 5.185, 24.18], [5.1, 10.436, 24.476], [0.941, 6.773, 20.604], [4.784, 8.71, 20.458], [4.804, 10.456, 22.372], [2.35, 6.893, 22.092], [3.685, 8.69, 23.993], [10.101, 7.129, 22.166], [7.534, 7.023, 21.991], [4.842, 3.412, 22.282], [5.926, 7.034, 18.456], [6.215, 8.688, 24.18], [5.103, 3.436, 24.472], [0.83, 3.404, 20.661], [10.07, 3.429, 22.336], [6.217, 1.685, 24.186], [6.068, 1.194, 15.615], [10.358, 6.937, 24.462], [5.992, 6.845, 20.555], [8.99, 6.94, 25.931], [6.546, 10.434, 25.997], [7.692, 8.688, 25.564], [8.943, 5.188, 23.978], [3.474, 5.122, 21.866], [1.292, 3.437, 25.999], [8.988, 10.439, 25.941], [3.689, 1.683, 23.992], [10.101, 10.368, 22.317], [3.365, 8.674, 21.874], [4.782, 5.153, 20.343], [7.694, 1.685, 25.569], [10.354, 10.439, 24.466], [3.737, 3.432, 25.948], [5.98, 10.478, 20.701], [8.643, 1.705, 21.855], [6.217, 5.188, 24.178], [6.548, 3.44, 25.994], [1.295, 6.934, 25.994], [4.842, 6.886, 22.312], [8.987, 3.438, 25.934], [0.864, 0.062, 20.714], [3.689, 5.182, 23.992], [6.104, 3.416, 20.466], [0.971, 1.688, 24.184], [6.548, 6.938, 25.992], [2.025, 1.68, 20.297], [5.148, 0.633, 13.945], [8.484, 8.398, 17.474], [4.781, 1.622, 20.374], [2.289, 3.406, 22.138], [6.187, 3.041, 18.416], [10.416, 5.178, 17.786], [0.59, 3.712, 18.476], [9.212, 1.858, 14.684], [8.376, 9.086, 11.397], [5.737, 7.098, 16.698], [4.276, 6.33, 16.234], [3.787, 2.385, 14.581], [0.263, 2.46, 14.657], [8.272, 9.562, 18.622], [7.248, 5.19, 20.3], [8.743, 5.124, 17.872], [10.046, 1.704, 20.423], [5.546, 3.924, 15.882], [8.374, 2.659, 15.98], [5.755, 8.698, 16.141], [0.295, 5.185, 16.154], [9.275, 0.231, 15.043], [9.641, 9.392, 19.92], [6.928, 1.666, 17.364], [7.348, 8.751, 20.148], [3.677, 9.886, 14.477], [2.412, 9.553, 15.766], [0.558, 6.682, 18.494], [8.815, 0.614, 17.942], [6.548, 10.357, 18.454], [3.122, 9.174, 17.248], [7.289, 1.602, 20.341], [3.968, 3.94, 15.327]]}, "structure_after_r2SCAN": {"cell_angstrom": [10.5, 10.5, 31.0], "elements": "O O Si O Si O Si O O O O Si O Si O O Si O O O O O O Si O O O O Si O O O Si Si Si O O Si O O Si O Si O O Si Si O O Si O Si Si O Si Si O O O O O O O O O O O Si O O Si Si O O Hf Hf O O O Hf Hf O O O O Hf Hf O Hf O Hf Hf O O O O O O O Hf Hf O O O O O O O O O Hf Hf O O O Hf Hf O O Hf O Hf O O O O Hf O Hf Hf O Hf Hf O O O O O Hf O Hf O O O Zr O O O O Tc O Tc O Tc O O O Tc O O O O O O O O O Zr O O Tc O O O O O Tc", "tags": "000011001110110101010000001100001000010110110011101011110100011001001010111221221112122122212111212211112111122112121222212221112221122212121221111111111111111111111111111111111", "positions_angstrom": [[2.664, 7.051, 7.217], [5.564, 3.476, 7.689], [6.219, 0.589, 6.719], [2.446, 10.055, 8.629], [4.017, 4.903, 12.303], [4.877, 1.445, 12.074], [6.163, 3.412, 6.188], [1.375, 8.033, 5.184], [6.695, 10.552, 10.114], [6.674, 6.574, 9.792], [0.096, 7.986, 11.686], [8.824, 4.387, 7.006], [4.596, 6.223, 11.625], [5.388, 2.719, 11.264], [7.292, 1.156, 7.831], [0.554, 5.448, 10.857], [5.41, 6.345, 5.695], [4.136, 7.286, 9.439], [6.736, 7.254, 5.385], [0.067, 9.808, 9.825], [0.376, 8.959, 7.436], [8.032, 5.595, 7.686], [9.531, 3.603, 8.246], [0.558, 3.048, 8.268], [3.46, 4.846, 8.267], [6.916, 9.828, 5.984], [5.302, 3.909, 12.381], [6.715, 2.576, 10.315], [0.179, 8.973, 5.838], [4.008, 6.889, 5.001], [3.392, 2.081, 8.289], [5.607, 4.732, 5.371], [1.203, 3.988, 11.051], [7.649, 8.38, 6.176], [3.836, 6.4, 8.144], [9.908, 4.815, 5.866], [5.872, 1.86, 5.722], [9.941, 9.42, 11.271], [5.21, 6.528, 7.293], [1.347, 7.618, 9.47], [9.65, 1.753, 11.606], [7.77, 8.082, 7.786], [5.329, 7.147, 10.526], [9.293, 6.88, 9.614], [9.162, 8.438, 5.538], [3.307, 0.58, 7.666], [7.924, 6.794, 8.762], [10.254, 0.308, 12.098], [0.19, 2.975, 11.82], [0.934, 4.253, 5.76], [2.622, 4.258, 11.755], [4.21, 3.451, 8.552], [7.42, 1.351, 9.499], [6.686, 10.279, 12.901], [1.135, 9.113, 8.827], [6.854, 9.637, 11.453], [0.987, 2.714, 5.138], [4.417, 3.378, 10.137], [1.383, 4.032, 7.289], [1.86, 5.415, 5.127], [4.829, 0.07, 7.415], [1.316, 3.166, 9.663], [8.949, 1.541, 10.153], [2.594, 0.757, 6.211], [7.766, 3.491, 6.207], [8.632, 2.101, 12.902], [0.278, 0.039, 5.331], [2.464, 6.873, 5.597], [5.719, 8.5, 11.275], [0.528, 1.597, 7.52], [0.199, 6.947, 10.419], [1.073, 1.298, 5.99], [3.594, 5.229, 13.86], [3.638, 4.466, 16.702], [8.862, 5.48, 21.166], [2.679, 8.998, 24.914], [1.209, 9.001, 23.521], [1.507, 0.313, 16.735], [9.18, 9.009, 23.314], [2.681, 1.996, 24.914], [8.924, 9.003, 21.266], [7.774, 10.729, 21.424], [2.561, 10.769, 21.471], [1.534, 10.75, 25.335], [1.575, 8.544, 15.15], [2.68, 5.494, 24.912], [10.597, 3.748, 23.799], [2.308, 5.439, 19.686], [7.934, 5.5, 24.898], [3.978, 7.247, 25.284], [5.343, 7.249, 23.808], [3.705, 2.02, 21.202], [3.977, 10.747, 25.289], [7.785, 3.701, 21.328], [2.028, 8.996, 19.737], [10.288, 5.478, 19.786], [9.18, 1.999, 23.316], [7.229, 6.946, 15.238], [1.212, 5.497, 23.516], [5.341, 10.748, 23.811], [1.186, 7.092, 19.942], [5.069, 9.027, 19.812], [5.055, 10.76, 21.705], [2.577, 7.207, 21.442], [3.926, 9.002, 23.328], [10.348, 7.429, 21.516], [7.775, 7.314, 21.396], [5.078, 3.739, 21.612], [6.201, 7.472, 17.781], [6.456, 9.0, 23.515], [5.344, 3.748, 23.808], [1.097, 3.713, 19.993], [10.306, 3.724, 21.651], [6.458, 1.997, 23.522], [6.477, 1.526, 15.42], [10.599, 7.249, 23.797], [6.259, 7.159, 19.943], [9.231, 7.252, 25.266], [6.787, 10.746, 25.333], [7.933, 9.0, 24.9], [9.184, 5.501, 23.313], [3.698, 5.449, 21.215], [1.533, 3.749, 25.335], [9.229, 10.751, 25.277], [3.93, 1.995, 23.328], [10.36, 10.673, 21.632], [3.622, 8.979, 21.218], [5.03, 5.5, 19.695], [7.935, 1.998, 24.904], [10.595, 10.751, 23.801], [3.978, 3.744, 25.284], [6.242, 10.766, 20.055], [8.92, 2.008, 21.168], [6.458, 5.5, 23.514], [6.788, 3.752, 25.329], [1.536, 7.246, 25.33], [5.074, 7.215, 21.645], [9.228, 3.75, 25.27], [1.165, 0.359, 20.017], [3.93, 5.495, 23.328], [6.314, 3.789, 19.846], [1.212, 2.0, 23.519], [6.789, 7.25, 25.328], [2.314, 1.992, 19.634], [5.344, 0.769, 14.014], [8.851, 8.575, 16.945], [5.094, 1.918, 19.732], [2.533, 3.717, 21.475], [6.335, 3.508, 17.802], [10.734, 5.474, 17.092], [0.859, 4.006, 17.821], [9.378, 1.821, 14.551], [8.371, 9.095, 11.301], [5.946, 7.627, 16.059], [4.544, 6.833, 15.59], [4.093, 2.606, 14.704], [0.501, 2.097, 14.427], [8.62, 9.772, 18.067], [7.502, 5.53, 19.662], [9.063, 5.455, 17.098], [10.327, 1.988, 19.742], [5.999, 4.441, 15.28], [8.828, 2.81, 15.847], [5.829, 9.278, 15.557], [0.711, 5.437, 15.492], [9.167, 0.212, 14.883], [9.961, 9.465, 19.328], [7.298, 2.012, 17.173], [7.623, 8.98, 19.552], [3.52, 10.495, 14.667], [2.514, 9.716, 15.908], [0.87, 6.964, 17.823], [9.241, 0.749, 17.474], [6.89, 10.508, 17.866], [3.53, 9.019, 17.056], [7.615, 1.903, 19.498], [4.342, 4.24, 15.184]]}, "run_times": ["melt and quench of 2 cells with the learned potential PET-MAD, 64 runs (177 atoms): 2,389 to 5,946 s each on 4 vCPUs (AMD EPYC, Intel Xeon).", "r²SCAN relaxation, 128 runs (177 atoms): 175 to 1,146 s each on 16 vCPUs (AMD EPYC, Intel Xeon).", "HSE06 single point, 2 runs (177 atoms): 829 to 1,433 s each on 16 vCPUs (AMD EPYC, Intel Xeon)."]}